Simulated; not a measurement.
{"formula": "NbSeS", "space_group": "P-3m1", "property": "electric field gradients and quadrupole couplings", "method": {"name": "r²SCAN+rVV10", "program": "dft", "known_error": "In our tests on 74 crystals, none a known magnet or with a U, 83 quadrupole couplings lay typically 10% from the measured ones, but small ones can be far off, and in four salts with nearly degenerate d orbitals Fe's Mössbauer splittings were mostly 1.6 to 3 times too large."}, "notes": ["The gradients are for atoms at rest. Vzz is the tensor's principal value of largest size. A coupling is the size of eQVzz/h, for the isotope's tabulated quadrupole moment Q (Stone, IAEA, INDC(NDS)-0833, 2021).", "The gradients are those of the magnetic state, whose order, uneven filling of the orbitals or slight distortion can give a site a gradient or an asymmetry that the structure's symmetry forbids. Where it makes a site's atoms differ, the largest is given. An NQR line leaves out the hyperfine field of that order, which would split it.", "The remaining notes are on the crystal's structure and ground state.", "r²SCAN+rVV10 can give a metal moments that are too large, or that the real one lacks, and can choose the wrong order."], "caution": "Some of these results are doubtful; see the notes after them.", "structure": {"cell": {"a": 3.409, "c": 12.511}, "sites": [["Nb", "2c", 0, 0, 0.2354], ["Se", "2d", "1/3", "2/3", 0.3727], ["S", "2d", "1/3", "2/3", 0.1153]], "relaxed_in": "r²SCAN+rVV10", "starting_structure": "a calculated one from the Materials Project"}, "values": {"sites": {"Nb": {"Vzz_1e21_V_per_m2": -7.15, "asymmetry": 0.0, "Vzz_axis": "along c", "isotope": "93Nb", "quadrupole_coupling_size_MHz": 55.3, "highest_NQR_line_MHz": 9.22}, "Se": {"Vzz_1e21_V_per_m2": -8.11, "asymmetry": 0.0}, "S": {"Vzz_1e21_V_per_m2": -2.35, "asymmetry": 0.0, "isotope": "33S", "quadrupole_coupling_size_MHz": 3.95, "highest_NQR_line_MHz": 1.98}}}, "ground_state": {"method": "r²SCAN+rVV10", "program": "dft", "energy_above_hull_meV_per_atom": 11, "magnetic_order": "ferromagnetic", "kind_of_order_is_decided_in_this_method": false}, "notes_on_the_results": {"notes": ["By Löwdin's projections, Nb's d orbitals hold 4.04 electrons, and dxy + dx²−y² − (dxz + dyz)/2 − dz² is +0.01, with z along the axis of Vzz. These counts move charge from anions to cations, so they compare only between sites with like neighbours, and to about 0.03 electron. A positive imbalance makes Vzz more positive, but uneven p orbitals, which aren't counted, often outweigh it.", "At Se and S, a coarser mesh of k-points may change the gradient by up to a quarter, or by 0.04 × 10²¹ V/m² where it is small.", "The remaining notes are on the crystal's structure and ground state.", "The magnetic order is undecided, since the lowest states are too close to rank with confidence."]}, "run_times": {"this_property": ["r²SCAN+rVV10 single point with electric field gradients, 2 runs (6 atoms, spin-polarised): 24 s (1,805 k-points) and 64 s (3,888 k-points) on 16 vCPUs (AMD EPYC).", "r²SCAN+rVV10 single point (6 atoms, 1,024 k-points, spin-polarised): 32 s on 16 vCPUs (Intel Xeon).", "Together these used 32 vCPU-minutes."]}}